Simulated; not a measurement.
{"formula": "IrP3O9", "space_group": "P-1", "property": "point defect", "of": {"defect": "N on O's site", "site": ["O", "2i", 0.485, 0.1721, 0.2305]}, "method": {"name": "HSE06 supercell at one k-point, with the atoms held where r²SCAN left them after a search in PBEsol, and corrected for its size", "program": "VASP 6.6.1, with our DFT code for the band gap and the permittivities, and pydefect 0.10.1 for the correction", "known_error": "Only two deep acceptors' levels were checked, which were 0.06 and 0.13 eV deeper than measured; it binds localised holes less deeply than our study in r²SCAN, by up to 2 eV in the widest gaps."}, "notes": ["Charges from +1 to −1 were calculated, in a supercell of 104 atoms whose images lie 11.7 Å apart. There, at one mean-value k-point, away from Γ, VASP relaxed ten defect structures with PBEsol, and then, with r²SCAN, the best at each charge that the defect held. A relaxation stops, often at its first step in the second functional, once it is predicted to gain under 4 meV more in the first or 8 meV in the second, and that gain is counted. One that runs out of steps may have up to 50 meV left. The size correction (after Kumagai and Oba) uses a static permittivity of 4.5 to 4.6 by axis. Of three sites it is on the one that is lowest at a charge of −1, by 0.92 and 1.15 eV in PBEsol. Its other charges were started only there, and on another site its levels may differ. Of the nine sites that O has, only three were calculated.", "The remaining notes are on the crystal's structure and ground state.", "In our tests on compounds of Rh, Ir, Pd, Pt or Au with oxygen or a halogen, the gap in r²SCAN was typically 30 to 50% narrower than HSE06's, which may itself be too wide.", "With spin–orbit coupling a gap in r²SCAN is usually too narrow, so it needn't be nearer the real one than the gap without."], "caution": "Some of these results are doubtful; see the notes after them.", "structure": {"cell": {"a": 5.012, "b": 7.053, "c": 10.382, "alpha": 98.48, "beta": 92.13, "gamma": 92.15}, "sites": [["Ir", "1a", 0, 0, 0], ["Ir", "1g", 0, 0.5, 0.5], ["P", "2i", 0.2363, 0.3076, 0.2303], ["P", "2i", 0.4767, 0.0478, 0.8202], ["P", "2i", 0.4997, 0.3349, 0.6411], ["O", "2i", 0.0858, 0.2925, 0.3505], ["O", "2i", 0.0904, 0.2688, 0.1003], ["O", "2i", 0.1873, 0.0789, 0.8429], ["O", "2i", 0.2042, 0.3538, 0.6254], ["O", "2i", 0.3297, 0.8779, 0.0689], ["O", "2i", 0.3385, 0.6613, 0.4769], ["O", "2i", 0.3807, 0.5133, 0.2387], ["O", "2i", 0.452, 0.8608, 0.3062], ["O", "2i", 0.485, 0.1721, 0.2305]], "relaxed_in": "r²SCAN", "starting_structure": "a calculated one from the Materials Project"}, "values": {"stable_charges": null, "transition_levels": null}, "ground_state": {"method": "r²SCAN", "program": "our DFT code", "energy_above_hull_meV_per_atom": 0, "magnetic_order": "none"}, "notes_on_the_results": {"notes": ["VASP then ran HSE06 on three of the defect's structures and on the perfect cell, with the atoms held. Those are the states that were stable in r²SCAN or might become so, and the hybrid hasn't tested any other charge. The valence-band top is the perfect cell's highest level, moved by r²SCAN's step from its k-point to the true top, and the gap of 4.2 eV is HSE06's by our DFT code. These values leave out spin–orbit coupling, which narrows the ground state's gap by 0.15 eV.", "Its levels in HSE06 aren't settled, since not every run finished soundly.", "Counting from the valence-band top, the study from r²SCAN's energies, in the same gap, has (0/−1) at 1.61 eV. That study's energy at a charge of 0 isn't plain r²SCAN's, whose self-interaction tends to spread a carrier. The trapped hole's energy is taken from its orbital, as calculated in the same structure without that carrier.", "These further numbers aren't settled. By HSE06's own states, at 0 and −1, (0/−1) lies 0.93 eV above the valence-band top."]}, "run_times": {"this_property": ["Our DFT code, r²SCAN single point (26 atoms, 30 k-points): 19 s on 4 vCPUs (AMD EPYC).", "Our DFT code, HSE06 single point with band energies (26 atoms, 30 k-points, bands at 6 k-points): 3.2 min on 16 vCPUs (AMD EPYC).", "Our DFT code, r²SCAN single point with band energies (26 atoms, 64 k-points, bands at 4 k-points): 11 s on 16 vCPUs (AMD EPYC).", "Our DFT code, r²SCAN DFPT Γ-point phonons, permittivity and Born charges with their ground state (26 atoms, 48 k-points, further k-points of its own for the field's response): 98 s on 16 vCPUs (AMD EPYC).", "pydefect, finite-size charge corrections, 20 runs: 2 to 5 s each on 4 vCPUs, summing to 58 s.", "Its runs, timed or not, include those on the perfect crystal, and the semilocal search for the defect's structures."]}}